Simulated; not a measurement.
{"formula": "TiPd9Zn2", "space_group": "P4/mmm", "property": "plasma frequency and Fermi velocity", "method": {"name": "r²SCAN", "program": "The DFT code and BoltzTraP2 26.3.1", "known_error": "In our tests on 28 metals, its plasma frequencies missed the measured ones by 13% in the median and were mostly too high, most of all in the magnets Fe and FeSn, at 1.7 and 2.6 times the measured."}, "notes": ["BoltzTraP2 interpolated the bands from 760 irreducible k-points. The sums over the Fermi surface are at 300 K, without spin–orbit coupling. The plasma frequency is Drude's, unscreened. All electrons are taken to have one mean free path λ, which isn't calculated. Correlations that make electrons heavier are left out."], "values": {"plasma_frequency_eV": 4.2, "rms_fermi_velocity_1e5_m_per_s": 3.4, "resistivity_times_mean_free_path_1e-16_ohm_m2": 11.2, "lowest_plasma_frequency_eV": 2.98, "highest_plasma_frequency_eV": 4.69, "resistivity_times_mean_free_path_along_best_axis_1e-16_ohm_m2": 9.45, "resistivity_times_mean_free_path_along_worst_axis_1e-16_ohm_m2": 17.7}, "structure": {"cell": {"a": 3.878, "c": 11.661}, "sites": [["Ti", "1a", 0, 0, 0], ["Pd", "1c", 0.5, 0.5, 0], ["Pd", "2e", 0, 0.5, 0.5], ["Pd", "2h", 0.5, 0.5, 0.3311], ["Pd", "4i", 0, 0.5, 0.1648], ["Zn", "2g", 0, 0, 0.3377]], "relaxed_in": "r²SCAN", "starting_structure": "a calculated one from the Alexandria database"}, "ground_state": {"method": "r²SCAN", "program": "dft", "energy_above_hull_meV_per_atom": 38, "magnetic_order": "none"}, "notes_on_the_results": {"notes": ["The plasma frequency is 4.69 eV in the ab plane and 2.98 along c, with a root mean square of 4.20. On their own k-mesh, these sums have 0.85 states per eV and atom at the Fermi level.", "The resistivity times λ is 9.45 × 10⁻¹⁶ Ω m² in the ab plane and 17.7 along c, with a harmonic mean of 11.2."]}, "run_times": {"this_property": ["r²SCAN single point with band energies (12 atoms, 256 k-points, bands at 56 k-points): 29 s on 4 vCPUs (AMD EPYC).", "r²SCAN single point with band energies, 6 runs (12 atoms, 256 k-points): from 11 s (bands at 126 k-points) to 28 s (bands at 320 k-points) on 16 vCPUs, summing to 1.9 min.", "BoltzTraP2, band interpolation and Boltzmann transport, 4 runs (12 atoms, 10 bands): from 5 s (126 irreducible k-points) to 9 s (760 irreducible k-points) on 4 vCPUs (Intel Xeon), summing to 26 s.", "Together these used 34 vCPU-minutes."]}}